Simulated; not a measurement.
{"material": "ZnO/Mg₀.₁₈₇₅Zn₀.₈₁₂₅O on GaN(10−10)", "family": "junctions of wurtzite nitrides and oxides", "design": {"substrate": "GaN", "face": "10-10", "first": "ZnO", "second": "Mg0.1875Zn0.8125O"}, "junction": "ZnO/Mg₀.₁₈₇₅Zn₀.₈₁₂₅O on GaN(10−10)", "substrate": "GaN", "face": "10-10", "method": "VASP. Each layer is strained to the substrate's lattice and relaxed in r²SCAN+rVV10. Its band edges are HSE06's, plus the shift that spin–orbit coupling gives the valence edge in r²SCAN. A superlattice of the two, relaxed in r²SCAN, lines them up. An alloy's conduction edge is the centre of its lowest unfolded valley.", "check_against_measurements": {"summary": "Against ten measured wurtzite junctions, all with GaN or ZnO as one side, changes in the barrier for holes were worse than predicting none. That comes from ScAlN on GaN, which missed a second-hand value (Jin et al., 2020, as quoted by Lonergan et al., 2026) by 0.79 eV. Our DFT code gives the same barrier within 0.01, and the cause is unchecked. Scandium was left out of these rules after that was seen. The other nine missed by 0.07 on average, where their measured barriers average only 0.11 and none is over 0.25, so they miss the bar too. Of four barriers for electrons, two came out at about half the measured value, and one at over twice it. Larger barriers are unchecked, and the gaps weren't scored.", "properties": {"barrier for electrons": {"bar": "missed, with only four measured junctions against the six needed, which were 0.18 eV off on barriers that average 0.33", "least_change_taken_as_resolved": "0.35 eV"}, "barrier for holes": {"bar": "missed, with an error in a change of 0.25 eV, or 0.09 without one junction with scandium, where predicting no change has 0.17 and the bar is half of that", "least_change_taken_as_resolved": "0.35 eV"}}, "failed": {"barrier for holes, counting one junction with scandium, which was then left out of the family": "an error in a change of 0.25 eV, against a bar of 0.09 and 0.17 for predicting no change"}}, "limits": "The atoms are at rest and the interfaces abrupt. Each layer is taken as coherent and uniform, whether or not it could be grown so. This method's gaps are mostly too small, by up to about 0.3 eV in cubic III–V compounds, 0.5 in cubic II–VI ones and 0.9 in ZnO, so it can close a narrow gap that is really open. An alloy's small cell can split its top valence bands without any strain, which lifts its valence edge. The small cell also mixes the valleys, so the conduction edge can lie 0.3 eV above the cell's lowest level, and is then uncertain by about 0.1.", "definition": "A barrier is the step in energy that a carrier meets in passing from the first layer into the second, as the mean of the superlattice's two interfaces. For electrons it is the second layer's conduction edge less the first's, and for holes the first layer's valence edge less the second's.", "barriers_eV": {"HSE06": {"electrons": 0.233, "holes": 0.142}, "HSE06 with spin–orbit coupling": {"electrons": 0.233, "holes": 0.139}}, "alignment_as_calculated": "of type I, with both carriers in the first layer, though its smaller barrier is near enough to zero for the method's error to change the type", "first_layer": {"material": "ZnO", "cell": "four atoms", "unstrained_a_by_Vegards_law_A": 3.228, "mean_strain_in_plane_percent": -1.03, "strain_along_growth_axis_percent": 1.32, "mean_tensile_stress_in_plane_GPa": -1.8, "mean_bond_lengths_A": {"Zn–O": 1.965}, "band_gap_eV": {"HSE06": 2.481, "HSE06 with spin–orbit coupling": 2.475}, "HSE06_valleys_above_conduction_edge_eV": {"Γ": [0.0], "U": [4.81, 4.86, 4.81], "M": [5.31, 5.43, 5.31], "K": [6.89]}, "r2SCAN_splitting_of_top_two_valence_bands_eV": 0.074, "structure_before_relaxing": {"cell_A": [[5.181, 0.0, 0.0], [0.0, 3.182, 0.0], [0.0, -1.591, 2.813]], "symbols": ["Zn", "O", "Zn", "O"], "positions_A": [[1.295, 0.0, 1.875], [3.238, 0.0, 1.875], [3.886, 1.591, 0.938], [0.648, 1.591, 0.938]]}, "structure_after_relaxing": {"cell_A": [[5.181, 0.0, 0.0], [0.0, 3.182, 0.0], [0.0, -1.591, 2.832]], "symbols": ["Zn", "O", "Zn", "O"], "positions_A": [[1.282, 0.001, 1.894], [3.251, -0.001, 1.909], [3.872, 1.59, 0.938], [0.661, 1.592, 0.923]]}}, "second_layer": {"material": "Mg0.1875Zn0.8125O", "cell": "one special quasirandom structure of 32 atoms", "unstrained_a_by_Vegards_law_A": 3.229, "mean_strain_in_plane_percent": -1.02, "strain_along_growth_axis_percent": 1.27, "mean_tensile_stress_in_plane_GPa": -1.6, "mean_bond_lengths_A": {"Mg–O": 1.954, "Zn–O": 1.968}, "band_gap_eV": {"HSE06": 2.856, "HSE06 with spin–orbit coupling": 2.847}, "HSE06_valleys_above_conduction_edge_eV": {"Γ": [0.0], "U": [4.61, 4.63, 4.61], "M": [5.17, 5.28, 5.16], "K": [6.4]}, "r2SCAN_splitting_of_top_two_valence_bands_by_strain_and_the_cells_low_symmetry_eV": 0.085, "structure_before_relaxing": {"cell_A": [[10.362, 0.0, 0.0], [0.0, 6.364, 0.0], [0.0, -3.182, 5.627]], "symbols": ["Mg", "O", "Zn", "O", "Zn", "O", "Zn", "O", "Mg", "O", "Zn", "O", "Zn", "O", "Mg", "O", "Zn", "O", "Zn", "O", "Zn", "O", "Zn", "O", "Zn", "O", "Zn", "O", "Zn", "O", "Zn", "O"], "positions_A": [[1.295, 0.0, 1.876], [3.238, 0.0, 1.876], [3.886, 1.591, 0.938], [0.648, 1.591, 0.938], [1.295, -1.591, 4.689], [3.238, -1.591, 4.689], [3.886, 0.0, 3.751], [0.648, 0.0, 3.751], [1.295, 3.182, 1.876], [3.238, 3.182, 1.876], [3.886, 4.773, 0.938], [0.648, 4.773, 0.938], [1.295, 1.591, 4.689], [3.238, 1.591, 4.689], [3.886, 3.182, 3.751], [0.648, 3.182, 3.751], [6.476, 0.0, 1.876], [8.419, 0.0, 1.876], [9.067, 1.591, 0.938], [5.829, 1.591, 0.938], [6.476, -1.591, 4.689], [8.419, -1.591, 4.689], [9.067, 0.0, 3.751], [5.829, 0.0, 3.751], [6.476, 3.182, 1.876], [8.419, 3.182, 1.876], [9.067, 4.773, 0.938], [5.829, 4.773, 0.938], [6.476, 1.591, 4.689], [8.419, 1.591, 4.689], [9.067, 3.182, 3.751], [5.829, 3.182, 3.751]]}, "structure_after_relaxing": {"cell_A": [[10.362, 0.0, 0.0], [0.0, 6.364, 0.0], [0.0, -3.182, 5.664]], "symbols": ["Mg", "O", "Zn", "O", "Zn", "O", "Zn", "O", "Mg", "O", "Zn", "O", "Zn", "O", "Mg", "O", "Zn", "O", "Zn", "O", "Zn", "O", "Zn", "O", "Zn", "O", "Zn", "O", "Zn", "O", "Zn", "O"], "positions_A": [[1.269, 0.003, 1.883], [3.234, -0.001, 1.907], [3.87, 1.601, 0.945], [0.666, 1.593, 0.935], [1.277, -1.584, 4.739], [3.256, -1.6, 4.741], [3.865, -0.003, 3.773], [0.668, 0.0, 3.745], [1.267, 3.185, 1.877], [3.229, 3.181, 1.924], [3.871, 4.761, 0.946], [0.666, 4.777, 0.936], [1.277, 1.584, 4.74], [3.256, 1.593, 4.742], [3.86, 3.178, 3.777], [0.685, 3.182, 3.747], [6.464, 0.002, 1.893], [8.44, 0.0, 1.901], [9.056, 1.591, 0.923], [5.846, 1.596, 0.926], [6.461, -1.594, 4.723], [8.433, -1.594, 4.73], [9.057, -0.001, 3.768], [5.842, 0.001, 3.754], [6.474, 3.183, 1.906], [8.448, 3.182, 1.906], [9.056, 4.774, 0.923], [5.846, 4.77, 0.927], [6.461, 1.596, 4.723], [8.433, 1.592, 4.73], [9.074, 3.181, 3.771], [5.821, 3.183, 3.757]]}}, "superlattice_before_relaxing": {"cell_A": [[10.362, 0.0, 0.0], [0.0, 6.364, 0.0], [0.0, 0.0, 22.657]], "symbols": ["Zn", "O", "Zn", "O", "Zn", "O", "Zn", "O", "Zn", "O", "Zn", "O", "Zn", "O", "Zn", "O", "Zn", "O", "Zn", "O", "Zn", "O", "Zn", "O", "Zn", "O", "Zn", "O", "Zn", "O", "Zn", "O", "Zn", "O", "Zn", "O", "Zn", "O", "Zn", "O", "Zn", "O", "Zn", "O", "Zn", "O", "Zn", "O", "Zn", "O", "Zn", "O", "Zn", "O", "Zn", "O", "Zn", "O", "Zn", "O", "Zn", "O", "Zn", "O", "Mg", "O", "Zn", "O", "Zn", "O", "Zn", "O", "Mg", "O", "Zn", "O", "Zn", "O", "Mg", "O", "Zn", "O", "Zn", "O", "Zn", "O", "Zn", "O", "Zn", "O", "Zn", "O", "Zn", "O", "Zn", "O", "Mg", "O", "Zn", "O", "Zn", "O", "Zn", "O", "Mg", "O", "Zn", "O", "Zn", "O", "Mg", "O", "Zn", "O", "Zn", "O", "Zn", "O", "Zn", "O", "Zn", "O", "Zn", "O", "Zn", "O", "Zn", "O"], "positions_A": [[1.282, 0.001, 1.894], [3.251, 6.363, 1.909], [3.872, 1.59, 0.938], [0.661, 1.592, 0.923], [1.282, 4.774, 4.727], [3.251, 4.772, 4.742], [3.872, 6.363, 3.771], [0.661, 0.001, 3.756], [1.282, 3.183, 7.559], [3.251, 3.181, 7.574], [3.872, 4.772, 6.603], [0.661, 4.774, 6.588], [1.282, 1.592, 10.392], [3.251, 1.59, 10.407], [3.872, 3.181, 9.436], [0.661, 3.183, 9.421], [1.282, 3.183, 1.894], [3.251, 3.181, 1.909], [3.872, 4.772, 0.938], [0.661, 4.774, 0.923], [1.282, 1.592, 4.727], [3.251, 1.59, 4.742], [3.872, 3.181, 3.771], [0.661, 3.183, 3.756], [1.282, 0.001, 7.559], [3.251, 6.363, 7.574], [3.872, 1.59, 6.603], [0.661, 1.592, 6.588], [1.282, 4.774, 10.392], [3.251, 4.772, 10.407], [3.872, 6.363, 9.436], [0.661, 0.001, 9.421], [6.463, 0.001, 1.894], [8.432, 6.363, 1.909], [9.054, 1.59, 0.938], [5.842, 1.592, 0.923], [6.463, 4.774, 4.727], [8.432, 4.772, 4.742], [9.054, 6.363, 3.771], [5.842, 0.001, 3.756], [6.463, 3.183, 7.559], [8.432, 3.181, 7.574], [9.054, 4.772, 6.603], [5.842, 4.774, 6.588], [6.463, 1.592, 10.392], [8.432, 1.59, 10.407], [9.054, 3.181, 9.436], [5.842, 3.183, 9.421], [6.463, 3.183, 1.894], [8.432, 3.181, 1.909], [9.054, 4.772, 0.938], [5.842, 4.774, 0.923], [6.463, 1.592, 4.727], [8.432, 1.59, 4.742], [9.054, 3.181, 3.771], [5.842, 3.183, 3.756], [6.463, 0.001, 7.559], [8.432, 6.363, 7.574], [9.054, 1.59, 6.603], [5.842, 1.592, 6.588], [6.463, 4.774, 10.392], [8.432, 4.772, 10.407], [9.054, 6.363, 9.436], [5.842, 0.001, 9.421], [1.269, 0.003, 13.213], [3.234, 6.363, 13.237], [3.87, 1.601, 12.275], [0.666, 1.593, 12.265], [1.277, 4.78, 16.069], [3.256, 4.764, 16.071], [3.865, 6.361, 15.103], [0.668, 0.0, 15.075], [1.267, 3.185, 13.207], [3.229, 3.181, 13.254], [3.871, 4.761, 12.276], [0.666, 4.777, 12.266], [1.277, 1.584, 16.07], [3.256, 1.593, 16.072], [3.86, 3.178, 15.107], [0.685, 3.182, 15.077], [6.464, 0.002, 13.223], [8.44, 0.0, 13.231], [9.056, 1.591, 12.253], [5.846, 1.596, 12.256], [6.461, 4.77, 16.053], [8.433, 4.77, 16.06], [9.057, 6.363, 15.098], [5.842, 0.001, 15.084], [6.474, 3.183, 13.236], [8.448, 3.182, 13.236], [9.056, 4.774, 12.253], [5.846, 4.77, 12.257], [6.461, 1.596, 16.053], [8.433, 1.592, 16.06], [9.074, 3.181, 15.101], [5.821, 3.183, 15.087], [1.269, 3.185, 18.876], [3.234, 3.181, 18.901], [3.87, 4.783, 17.939], [0.666, 4.775, 17.929], [1.277, 1.598, 21.733], [3.256, 1.582, 21.735], [3.865, 3.179, 20.767], [0.668, 3.182, 20.739], [1.267, 0.003, 18.87], [3.229, 6.363, 18.918], [3.871, 1.579, 17.94], [0.666, 1.595, 17.93], [1.277, 4.766, 21.734], [3.256, 4.775, 21.735], [3.86, 6.36, 20.77], [0.685, 0.0, 20.741], [6.464, 3.184, 18.886], [8.44, 3.182, 18.895], [9.056, 4.773, 17.917], [5.846, 4.778, 17.92], [6.461, 1.588, 21.717], [8.433, 1.588, 21.723], [9.057, 3.181, 20.761], [5.842, 3.183, 20.748], [6.474, 0.001, 18.9], [8.448, 0.0, 18.899], [9.056, 1.592, 17.917], [5.846, 1.588, 17.92], [6.461, 4.778, 21.717], [8.433, 4.774, 21.724], [9.074, 6.363, 20.765], [5.821, 0.001, 20.751]]}, "superlattice_after_relaxing": {"cell_A": [[10.362, 0.0, 0.0], [0.0, 6.364, 0.0], [0.0, 0.0, 22.657]], "symbols": ["Zn", "O", "Zn", "O", "Zn", "O", "Zn", "O", "Zn", "O", "Zn", "O", "Zn", "O", "Zn", "O", "Zn", "O", "Zn", "O", "Zn", "O", "Zn", "O", "Zn", "O", "Zn", "O", "Zn", "O", "Zn", "O", "Zn", "O", "Zn", "O", "Zn", "O", "Zn", "O", "Zn", "O", "Zn", "O", "Zn", "O", "Zn", "O", "Zn", "O", "Zn", "O", "Zn", "O", "Zn", "O", "Zn", "O", "Zn", "O", "Zn", "O", "Zn", "O", "Mg", "O", "Zn", "O", "Zn", "O", "Zn", "O", "Mg", "O", "Zn", "O", "Zn", "O", "Mg", "O", "Zn", "O", "Zn", "O", "Zn", "O", "Zn", "O", "Zn", "O", "Zn", "O", "Zn", "O", "Zn", "O", "Mg", "O", "Zn", "O", "Zn", "O", "Zn", "O", "Mg", "O", "Zn", "O", "Zn", "O", "Mg", "O", "Zn", "O", "Zn", "O", "Zn", "O", "Zn", "O", "Zn", "O", "Zn", "O", "Zn", "O", "Zn", "O"], "positions_A": [[1.283, 0.0, 1.902], [3.253, 6.363, 1.895], [3.869, 1.594, 0.919], [0.661, 1.592, 0.929], [1.281, 4.774, 4.737], [3.252, 4.773, 4.733], [3.871, 6.364, 3.758], [0.661, 0.001, 3.763], [1.28, 3.183, 7.572], [3.251, 3.182, 7.57], [3.87, 4.773, 6.596], [0.661, 4.774, 6.599], [1.275, 1.591, 10.409], [3.25, 1.591, 10.412], [3.867, 3.181, 9.435], [0.659, 3.182, 9.433], [1.281, 3.183, 1.905], [3.251, 3.181, 1.899], [3.87, 4.768, 0.919], [0.661, 4.773, 0.929], [1.281, 1.592, 4.737], [3.252, 1.59, 4.733], [3.871, 3.182, 3.76], [0.661, 3.183, 3.765], [1.281, 0.001, 7.572], [3.252, 6.364, 7.572], [3.87, 1.59, 6.596], [0.661, 1.592, 6.599], [1.275, 4.774, 10.409], [3.25, 4.772, 10.413], [3.867, 6.363, 9.438], [0.658, 0.0, 9.432], [6.459, 0.001, 1.902], [8.431, 6.363, 1.898], [9.052, 1.59, 0.927], [5.843, 1.591, 0.926], [6.461, 4.774, 4.737], [8.432, 4.773, 4.731], [9.052, 6.364, 3.759], [5.842, 0.001, 3.764], [6.459, 3.183, 7.572], [8.431, 3.182, 7.563], [9.052, 4.773, 6.591], [5.841, 4.774, 6.598], [6.457, 1.592, 10.408], [8.43, 1.591, 10.396], [9.05, 3.182, 9.423], [5.839, 3.183, 9.434], [6.46, 3.183, 1.9], [8.432, 3.181, 1.897], [9.051, 4.772, 0.927], [5.844, 4.774, 0.926], [6.461, 1.592, 4.737], [8.432, 1.591, 4.731], [9.051, 3.182, 3.759], [5.842, 3.183, 3.763], [6.459, 0.001, 7.572], [8.43, 6.364, 7.563], [9.052, 1.59, 6.591], [5.841, 1.592, 6.598], [6.457, 4.773, 10.408], [8.429, 4.773, 10.396], [9.049, 6.364, 9.423], [5.839, 0.001, 9.435], [1.271, 0.0, 13.216], [3.229, 6.364, 13.237], [3.868, 1.6, 12.281], [0.671, 1.59, 12.274], [1.277, 4.779, 16.069], [3.256, 4.762, 16.062], [3.863, 6.362, 15.1], [0.671, -0.001, 15.075], [1.27, 3.183, 13.207], [3.227, 3.182, 13.256], [3.868, 4.764, 12.282], [0.671, 4.775, 12.274], [1.277, 1.584, 16.069], [3.257, 1.599, 16.062], [3.863, 3.181, 15.1], [0.688, 3.181, 15.074], [6.464, 0.002, 13.238], [8.44, 0.001, 13.23], [9.06, 1.591, 12.252], [5.841, 1.595, 12.271], [6.462, 4.767, 16.063], [8.436, 4.77, 16.06], [9.06, 6.363, 15.094], [5.841, 0.0, 15.097], [6.473, 3.184, 13.245], [8.447, 3.183, 13.235], [9.06, 4.774, 12.252], [5.841, 4.772, 12.271], [6.462, 1.598, 16.063], [8.436, 1.593, 16.06], [9.077, 3.181, 15.098], [5.82, 3.182, 15.095], [1.273, 3.182, 18.874], [3.232, 3.181, 18.887], [3.869, 4.785, 17.929], [0.671, 4.772, 17.932], [1.284, 1.598, 21.727], [3.26, 1.58, 21.714], [3.866, 3.18, 20.75], [0.674, 3.181, 20.733], [1.271, -0.0, 18.868], [3.228, 6.363, 18.909], [3.869, 1.578, 17.929], [0.672, 1.592, 17.932], [1.284, 4.765, 21.727], [3.26, 4.781, 21.713], [3.866, 6.363, 20.751], [0.692, -0.001, 20.735], [6.466, 3.183, 18.896], [8.442, 3.182, 18.893], [9.06, 4.772, 17.917], [5.845, 4.776, 17.927], [6.466, 1.584, 21.72], [8.438, 1.587, 21.722], [9.062, 3.18, 20.758], [5.843, 3.182, 20.755], [6.476, 0.001, 18.901], [8.45, 0.0, 18.898], [9.061, 1.592, 17.917], [5.845, 1.59, 17.928], [6.466, 4.78, 21.72], [8.438, 4.774, 21.722], [9.081, 6.363, 20.762], [5.822, 0.0, 20.751]]}, "run_times": ["r²SCAN+rVV10 relaxation of a strained layer in VASP, 2 runs (4 to 32 atoms): 139 to 1,837 s each on 16 vCPUs (AMD EPYC).", "r²SCAN and HSE06 levels of a strained layer in VASP, 2 runs (4 to 32 atoms): 332 to 4,215 s each on 16 vCPUs (AMD EPYC).", "r²SCAN levels of a strained layer, without and with spin–orbit coupling, in VASP, 2 runs (4 to 32 atoms): 54 to 795 s each on 16 vCPUs (AMD EPYC, Intel Xeon).", "r²SCAN relaxation of the superlattice in VASP (128 atoms): 1,423 s on 60 vCPUs (Intel Xeon)."]}